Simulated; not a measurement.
{"formula": "SrCu2GeSe4", "space_group": "Ama2", "property": "point defect", "of": {"defect": "F on Se's site", "site": ["Se", "4b", 0.25, 0.0522, 0.2451]}, "method": {"name": "r²SCAN supercell at one k-point, searched from several starting structures in PBEsol, corrected for its size, and set against HSE06's band edges", "program": "VASP 6.6.1, with our DFT code for the band edges and the permittivity, and pydefect 0.10.1 for the correction"}, "notes": ["F₂ is taken as no richer than at 1000 K and 1 bar, and all else is at 0 K.", "Only the nearest neighbours are listed, so longer bonds may be left out.", "The remaining notes are on the crystal's structure and ground state.", "r²SCAN puts Cu's and Ag's filled d levels too high, so such a compound's gap is typically 0.6 to 1.1 eV too narrow, and can close."], "caution": "Some of these results are doubtful; see the notes after them.", "values": {"host_band_gap_eV": 1.7, "stable_charges": [1, -1], "transition_levels": [{"charges": "+1/-1", "above_valence_band_eV": 0.92, "below_conduction_band_eV": 0.78}], "formation_energy_with_fermi_level_at_valence_band_top_eV": {"+1": 1.32, "0": 2.49, "-1": 3.16}, "formation_energy_with_fermi_level_in_mid_gap_eV": 2.17, "growth_for_these_energies": {"favours_the_defect": "most", "chemical_potentials_from_elements_at_0_K_eV": {"F": -4.26, "Se": -0.55}, "in_equilibrium_with": ["the phases into which the crystal would decompose, in its place", "elemental Ge", "solid SrSe from the Materials Project", "solid Sr₂Ge₂Se₅ from the Materials Project", "solid SrF₂ from the Materials Project"]}}, "structure": {"cell": {"a": 10.763, "b": 10.816, "c": 6.57}, "sites": [["Sr", "4a", 0, 0, 0], ["Cu", "8c", 0.1301, 0.2189, 0.4054], ["Ge", "4b", 0.25, 0.3536, 0.903], ["Se", "4b", 0.25, 0.0522, 0.2451], ["Se", "4b", 0.25, 0.3934, 0.2587], ["Se", "8c", 0.0765, 0.2471, 0.7589]], "relaxed_in": "r²SCAN", "starting_structure": "a calculated one from the Materials Project"}, "ground_state": {"method": "r²SCAN", "program": "our DFT code", "energy_above_hull_meV_per_atom": 12, "magnetic_order": "none"}, "notes_on_the_results": {"notes": ["Charges from +1 to −1 were calculated, in a supercell of 48 atoms whose images lie 10.8 Å apart. There, at one mean-value k-point, away from Γ, VASP relaxed 14 defect structures with PBEsol, and then, with r²SCAN, the best at each charge that the defect held. A relaxation stops, often at its first step in the second functional, once it is predicted to gain under 4 meV more in the first or 8 meV in the second, and that gain is counted. One that runs out of steps may have up to 50 meV left. The size correction (after Kumagai and Oba) uses a static permittivity of 11.5 to 12.7 by axis. Of three sites it is on the one that is lowest at a charge of +1, by 0.06 and 0.07 eV in PBEsol. Its other charges were started only there, and on another site its levels may differ.", "Aligned by the mean electrostatic potential, HSE06's valence-band top lies 0.62 eV below r²SCAN's, and its conduction-band bottom 0.15 eV above r²SCAN's, whose gap is 0.93 eV with the supercell's settings. Unless it is said below, a deep level stays put while those edges move, so its depth changes by that edge's shift.", "The level (+1/−1) takes more than one electron at once (negative U), and there the charge 0 lies 0.25 eV higher.", "At a charge of +1, it has 1 Ge at 1.88 Å and 1 Sr at 2.63 Å, where Se had 1 Ge at 2.39 Å, 2 Cu at 2.45 Å and 2 Sr at 3.19 Å (of which 1 Sr is now 3.66 Å away and 2 Cu are now 3.14 to 3.51 Å away), and lies 0.8 Å off the site. At a charge of −1, it has 2 Sr at 2.41 Å, 1 Ge at 2.83 Å and 1 Se at 2.91 Å, where Se had 1 Ge at 2.39 Å, 2 Cu at 2.45 Å and 2 Sr at 3.19 Å (of which 2 Cu are now 3.22 to 3.25 Å away), and lies 1.2 Å off the site.", "These energies put the crystal 12 meV per atom above its competing phases of other formulas, which is within the functional's error, so it is taken as level with them, which narrows the chemical potentials' range or fixes them.", "The following capture's numbers are only for information, and aren't settled, since its level may in truth be shallow. At a charge of 0 the defect can capture an electron from the conduction-band bottom, which frees 1.03 eV. The atoms then move, by 5.1 amu^½ Å in mass-weighted distance, and give 0.58 eV to phonons, so the emission peaks at 0.45 eV. Of that relaxation, 0.07 eV is the correction for the cell's size, mostly for the ions' polarisation beyond it. The motion and its forces are only those within the cell. By the forces that set off that motion, the phonons' mean energy is 21 meV, and so the Huang–Rhys factor is 27. That makes the band 0.26 eV wide at half its height in the cold, and 0.42 eV at 300 K. The two states' parabolas cross 0.09 eV up, which is the classical barrier to capture without light. Any error in HSE06's gap passes into these energies. This capture is at the level (0/−1), 0.67 eV above the valence-band top and 1.03 eV below the conduction-band bottom. That isn't among the levels above, since the state at a charge of 0 misses being stable by 0.25 eV where it comes nearest. In that state, with one unpaired electron and 42% of the atoms' spin on one Ge and one Se, it has 2 Sr at 2.47 Å, 1 Ge at 2.58 Å and 1 Se at 2.92 Å, where Se had 1 Ge at 2.39 Å, 2 Cu at 2.45 Å and 2 Sr at 3.19 Å (of which 2 Cu are now 3.28 Å away), and lies 0.8 Å off the site.", "Not every starting structure settled in the search for a distortion that traps an electron at a charge of +1, so a lower state at a charge of 0 may have been missed.", "These further numbers aren't settled. At a charge of 0 the search for a trapped electron found one that is bound by 0.51 eV, but its level reached the gap's other edge, where this method can't follow it. The distortion that traps the electron costs 0.80 eV, so that its light would peak at 0.39 eV."], "on_the_method": {"known_error": "Twenty donors' levels were 0.15 eV from measured ones on average, but the seven deeper than 0.1 eV were 0.4 off and the worst 1.4; formation energies were 0.5 eV off for Schottky and Frenkel pairs, nearly all in halides, and a like calculation of neutral oxygen vacancies was 0.8 eV off."}}, "run_times": {"this_property": ["Our DFT code, r²SCAN single point (16 atoms, 32 k-points): 11 s on 4 vCPUs (Intel Xeon 6975P-C).", "Our DFT code, HSE06 single point with band energies (16 atoms, 63 k-points, bands at 3 k-points): 6.8 min on 16 vCPUs (Intel Xeon).", "Our DFT code, r²SCAN single point with band energies (16 atoms, 63 k-points, bands at 4 k-points): 29 s on 4 vCPUs (Intel Xeon).", "Our DFT code, r²SCAN DFPT Γ-point phonons, permittivity and Born charges with their ground state (16 atoms, 75 k-points, 320-point k-mesh for the density and further k-points of its own for the field's response): 8.2 min on 16 vCPUs (AMD EPYC).", "pydefect, finite-size charge corrections, 23 runs: 2 to 4 s each on 4 vCPUs (Intel Xeon), summing to 60 s.", "Its runs, timed or not, include those on the perfect crystal, and any on an element, but not those behind its hull of competing phases."]}}